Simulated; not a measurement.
{"material": "amorphous Si₆₇La₂₈Al₅ oxynitride with 19% N", "nominal_atomic_percent": {"Al": 1.87, "La": 10.46, "N": 11.9, "O": 50.73, "Si": 25.04}, "how_its_cells_were_made": "The learned potential PET-MAD-S 1.6 cooled 6 melts of about 99 atoms (starting temperature 3800 to 4100 K) at 84 to 90 K/ps, with its pressure corrected to DFT's, to 45% of their starting temperature, and then to 300 K in a few ps. VASP, in r²SCAN+rVV10 without spin, then relaxed each glass's atoms and volume at 0 K. Springs kept the hot anions from pairing. So fast a quench leaves more disorder than a real glass has, and the composition may really crystallise or unmix.", "cell": "Number 5 of 6. One cell's values scatter about the glass's.", "atoms_in_the_cell": {"Al": 1, "La": 11, "N": 12, "O": 50, "Si": 25}, "structure": {"method": "A learned potential's quench, last relaxed in r²SCAN+rVV10 by our DFT code.", "cubic_cell_side_angstrom": 11.142, "positions_angstrom": {"Al": [[3.95, 0.69, 3.19]], "La": [[1.6, 2.64, 10.37], [3.18, 1.88, 7.2], [10.32, 5.68, 7.15], [9.4, 4.1, 3.87], [5.34, 9.16, 0.69], [2.47, 8.33, 7.11], [6.0, 5.0, 6.94], [1.75, 8.0, 10.72], [7.83, 11.13, 9.72], [4.19, 5.26, 0.19], [3.34, 7.5, 3.39]], "N": [[8.03, 5.07, 0.09], [0.97, 6.46, 2.54], [7.57, 1.38, 5.5], [3.16, 1.0, 9.79], [5.46, 0.14, 10.25], [4.24, 10.83, 7.53], [8.12, 5.84, 2.82], [0.61, 9.16, 8.4], [7.72, 8.04, 4.54], [9.18, 1.02, 3.3], [4.79, 0.71, 4.93], [0.87, 9.93, 0.93]], "O": [[1.6, 5.51, 0.03], [1.38, 6.11, 7.69], [5.84, 5.88, 4.3], [9.65, 7.59, 9.08], [9.28, 3.53, 6.14], [7.69, 0.59, 0.85], [1.66, 3.79, 1.81], [10.32, 0.96, 0.91], [8.85, 1.9, 8.01], [1.57, 7.48, 4.98], [10.94, 3.67, 8.48], [7.26, 8.77, 10.48], [0.54, 11.01, 3.59], [9.97, 10.7, 7.85], [7.02, 10.56, 3.53], [1.67, 1.25, 1.65], [4.05, 2.89, 0.14], [8.17, 9.15, 8.14], [7.24, 6.64, 8.93], [10.51, 4.61, 1.14], [10.3, 1.25, 5.63], [0.32, 2.47, 3.62], [9.65, 9.96, 10.58], [1.29, 0.7, 7.45], [4.56, 0.72, 1.51], [5.51, 2.73, 6.72], [9.07, 10.2, 5.08], [3.86, 5.7, 6.92], [9.42, 2.88, 10.4], [5.88, 4.59, 9.44], [3.53, 9.35, 5.37], [6.1, 6.73, 0.85], [8.4, 4.45, 8.62], [3.49, 7.69, 1.04], [10.84, 5.61, 4.85], [8.71, 2.93, 1.69], [9.89, 8.17, 6.51], [5.42, 8.63, 3.15], [5.77, 3.24, 4.23], [10.34, 8.06, 3.97], [8.02, 5.62, 5.57], [3.83, 5.07, 2.97], [2.73, 3.87, 8.57], [0.35, 0.48, 9.86], [2.98, 2.15, 3.64], [2.92, 10.37, 2.85], [3.59, 9.32, 9.74], [3.33, 6.43, 9.36], [6.03, 9.57, 5.74], [6.1, 4.43, 1.94]], "Si": [[8.99, 1.97, 6.35], [10.86, 10.78, 0.05], [0.9, 5.23, 1.45], [1.49, 10.79, 2.21], [2.8, 5.45, 8.17], [9.97, 9.0, 8.02], [0.4, 10.88, 8.35], [9.2, 3.92, 0.5], [5.29, 4.57, 3.36], [8.15, 0.19, 4.37], [6.48, 9.16, 4.23], [0.36, 6.89, 4.05], [8.04, 8.02, 9.31], [8.88, 1.25, 1.62], [7.33, 5.18, 9.69], [4.4, 1.29, 11.09], [9.47, 3.2, 8.81], [1.73, 2.48, 2.73], [7.13, 5.67, 1.47], [10.71, 1.05, 4.06], [9.27, 8.6, 5.03], [4.11, 10.79, 9.23], [4.63, 10.41, 5.94], [5.9, 1.97, 5.33], [7.45, 6.4, 4.26]]}}, "density": {"method": "The volume that VASP's r²SCAN+rVV10 gave after the learned potential's quench.", "known_error": "It was 4% from the measured density (root mean square) in 45 oxide glasses and dense films.", "g_per_cm3": 3.87}, "thermal_conductivity": {"method": "Calculated by the harmonic theory of Allen and Feldman, in r²SCAN+rVV10 without spin, by our plane-wave PAW DFT code. That relaxed the cell's atoms again at its volume, to 0.003 eV/Å, and found its force constants by perturbation theory, at 500 eV and Γ. They were interpolated to 4×4×4 wavevectors, with the long-ranged forces of the Born charges. A mode's diffusivity sums its couplings to the others by the heat flux, and we gave that sum's delta function a Gaussian's standard deviation of 1.4 meV, which is four spacings of the lower half of the modes. The modes have Bose–Einstein statistics, and the structure is frozen at every temperature. Anharmonicity, the long free paths of sound waves, any electrons' heat and a film's interfaces are left out.", "known_error": "It usually reads low, and it failed its check on films. For about 55 bulk oxide glasses at room temperature, it gave a median 0.8 of the measured value, and 0.65 to 1.1 for eight in ten. About a quarter of those were measured as diffusivities, which we multiplied by our own heat capacities. For 19 oxide and nitride films the median was 0.8 too, but that range was 0.5 to 1.6, and it predicted the changes between one laboratory's films no better than assuming none. In–Zn and In–Ga–Zn oxides read 0.45 to 0.75, and no oxide of Hf or Zr could be checked. Other temperatures are nearly unchecked, and the cold values can be much lower still, as Si₃N₄'s was at 100 K.", "at_300_k_w_per_m_k": 0.706, "along_x_y_and_z_at_300_k_w_per_m_k": [0.636, 0.71, 0.773], "by_temperature_w_per_m_k": {"100 K": 0.353, "150 K": 0.487, "200 K": 0.583, "250 K": 0.653, "300 K": 0.706, "400 K": 0.779, "500 K": 0.824, "600 K": 0.853}}, "dielectric_response": {"method": "Perturbation theory in r²SCAN+rVV10 by our DFT code, on a shifted 2×2×2 mesh, with the ions' part from the harmonic modes at Γ. One soft mode can dominate that part in a cell.", "known_error": "These weren't themselves checked against measurements. In 356 oxide cells both constants were a median 2% above those of a method in VASP, whose static constant erred by about 25% against measured oxides. That one was 1.6 to 1.8 times too high for five of nine films with much La or Zr, and only 0.4 to 0.6 of the four highest measured constants, those of Nb₂O₅, SrTa₂O₆, LaLuO₃ and a bismuth borate.", "electronic_dielectric_constant": 3.19, "static_dielectric_constant": 11.0, "mean_born_charges_e": {"Al": 2.82, "La": 3.95, "N": -2.31, "O": -1.97, "Si": 3.19}}, "run_times": ["r²SCAN+rVV10 relaxation, perturbation theory with a field and Allen–Feldman sums in our DFT code (99 atoms): 518 s on 16 vCPUs (AMD EPYC)."]}